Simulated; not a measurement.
{"formula": "AgIn7", "space_group": "Fm-3m", "property": "optical response and colour of a metal", "method": {"name": "r²SCAN", "program": "dft", "known_error": "In our tests on 21 metals, its reflectance near 633 nm missed the measured one by 4 percentage points in the median, but by 19 to 28 in copper, TiN and AuAl₂, and in an earlier test by 38 in VN."}, "notes": ["The spectrum is that of independent particles, without local fields or spin–orbit coupling. The free electrons' damping isn't calculated, but taken as 0.1 eV. The transitions between bands are smeared by 0.1 eV, and their lifetimes, which would smooth peaks and dips, are left out.", "A reflectance is a flat surface's at normal incidence, and the colour is that of its mirror reflection in daylight. They and ε are means over polarisations. The film is free-standing and has that mean ε, and the sunlight is AM1.5G. The sphere is far smaller than the wavelength, and a value for a range is a mean over photon energy.", "The lowest plasmon is taken as the first energy at which ε₁ rises through zero with an ε₂ under 2, or under 5 if that zero is sharp. The strongest peak of energy loss can lie far higher. Over 8 eV ε₁ often grazes zero, so the plasmon can be many eV wide, and another zero could have counted. Its energy hasn't been tested against measurement."], "structure": {"cell": {"a": 9.278}, "sites": [["Ag", "4a", 0, 0, 0], ["In", "4b", 0.5, 0.5, 0.5], ["In", "24d", 0, 0.25, 0.25]], "relaxed_in": "r²SCAN", "starting_structure": "a calculated one from the Alexandria database"}, "values": {"unscreened_plasma_energy_of_free_electrons_eV": 8.82, "lowest_plasmon_eV": 11.06, "interband_onset_eV": null, "reflectance_percent": {"450 nm": 89, "550 nm": 91, "633 nm": 90, "650 nm": 90}, "permittivity_at_633_nm": {"ε1": -42, "ε2": 15}, "interband_ε2": {"0.5 eV": 152, "0.75 eV": 79, "1 eV": 57, "1.25 eV": 55, "1.5 eV": 34, "2 eV": 13, "3 eV": 4.3, "5 eV": 1.3}, "plasmonic_quality_−ε1/ε2_at_633_nm": 2.8, "colour_CIELAB": {"L*": 96, "a*": 0, "b*": 1, "C*": 1}, "sunlight_absorbed_by_an_opaque_piece_percent": 10, "daylight_through_a_10_nm_film_percent": 15, "absorption_of_a_small_sphere_in_water_um2_per_um3": {"400 to 700 nm": 3.8, "700 to 1350 nm": 0.99}, "mean_interband_ε2_from_800_to_2500_nm": 69}, "ground_state": {"method": "r²SCAN", "program": "dft", "energy_above_hull_meV_per_atom": 69, "magnetic_order": "none"}, "notes_on_the_results": {"notes": ["With the transitions between bands, the lowest plasmon lies at 11.06 eV, where the mean ε₁ rises through zero and ε₂, with the free electrons' part, is 0.20.", "The mean ε₂ of the transitions between bands is already over 1 at 0.3 eV, the lowest energy that is looked at, so no onset is given. A clear window, in which it stays under 1 just above the plasmon, is looked for only where the plasmon lies under 5 eV.", "The absorption of a small sphere of it in water has no strong, clear peak between 0.5 and 5 eV, but rises to 136 μm² per μm³ by 5 eV. The sphere's plasmon needs ε₁ near −3.5 and a small ε₂."]}, "run_times": {"this_property": ["r²SCAN single point with independent-particle optics (8 atoms, 7×7×7 k-mesh, 114 bands, k·p interpolation between the k-points): 44 s on 4 vCPUs (AMD EPYC)."]}}